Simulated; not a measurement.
{"subject": "A step of wet etching: the Si–N bond of SiF₃–NHSi(NH₂)₃, attacked in water by HF₂⁻, with 3 further water molecules", "context": "The cluster is a free molecule that stands for one site of silicon nitride, with no lattice to hold it. The etchant is met in buffered and dilute HF. Clusters and etchants are crossed systematically, so this needn't be a workable etch, and one step's rate isn't a film's etch rate.", "cluster_smiles": "N[Si](N)(N)[NH:2][Si:1](F)(F)F", "etchant_smiles": "[F-:3].F", "numbered_atoms": "1 is the centre, 2 leaves it, and 3 or an atom like it attacks. Protons on N, O, S and halogens are free to move, so the names are of the starting forms.", "total_charge": -1, "method": {"search": "A learned potential (OrbMol-v2), with a correction for the solvent that we fitted to DFT, searched at random for the complexes, intermediates and saddles, with protons passing directly or by way of the other molecules. It kept only paths on which the named etchant breaks the named bond, though a water may bind the centre too, and which leave the cluster's other bonds whole. So an attack by another of the molecules, on another bond or on a capping group may be faster. Most of that search ran on a quicker network that we taught to copy the potential, which then refined the lowest. All structures are closed shells, so no path by way of radicals, or of the solid's own electrons and holes, was searched.", "structures_and_vibrations": "B3LYP-D4 in PySCF, in a C-PCM continuum of water with SMD's radii (but at least 2 Å for metals), then converged the lowest candidates, followed each saddle downhill to both its ends by relaxations in short steps, and gave the vibrations, by differences of its forces. Its basis is def2-SVP on H to F, and def2-TZVP on heavier atoms without the main groups' f functions, with diffuse functions on N, chalcogens and halogens. Every structure, vibration and energy here is from DFT or beyond. ", "energies": "Final energies are single points by PySCF, in the def2-TZVPD basis with density fitting, in SMD's continuum of water at 25 °C, with SMD18's radii for Br and I and at least 2 Å for each metal. Elements past Kr have def2's scalar-relativistic core potentials, and there is no other relativity, no spin–orbit coupling and no counterpoise correction. The second continuum is C-PCM, with 1.2 times the van der Waals radii (1.32 Å for H, and at least 2.4 Å for metals) and no surface tensions. The values in a vacuum are on the same structures. There most ions with two or more negative charges don't bind their last electrons, which only the basis holds in. CCSD(T) is a composite estimate of its basis limit in a vacuum, with ωB97M-V's solvation energy added: Hartree–Fock in quadruple zeta, MP2's correlation extrapolated from triple and quadruple zeta (both by PySCF), and Psi4's DLPNO-CCSD(T) less its local MP2 in triple zeta, with its normal cut-offs, but for a tight one on pairs and looser ones on triples. The bases are jun-cc-pV(n+d)Z for H, B to F and Al to Cl, cc-pwCVnZ for the d block, and aug-cc-pwCVnZ less its highest diffuse shell for the heavier p block, with core potentials from Cu on. The d block's outer cores and the heavier p block's d shells are correlated, and other cores are frozen. On 14 small reactions of ours, the local approximation was 0.014 eV (0.6% of their mean size) from canonical CCSD(T) on average, and at most 0.04 eV (3%), and bound every complex a little too weakly.", "charges_and_bond_orders": "Charges, Wiberg's bond orders (both in intrinsic atomic orbitals) and frontier levels are ωB97M-V's in SMD. Atoms are numbered by their lines in that point's own structure, and angles are in degrees.", "free_energies": "A free energy adds to each method's energy the zero-point and thermal terms of a rigid rotor and harmonic oscillator, with Grimme's free-rotor entropy for soft modes, at 1 mol/L. Each state is the lowest arrangement that was found for it, with no symmetry number or entropy of conformers, so values are for one bond. Changes of conformer and of hydrogen bonds, the moves of protons away from an intermediate's centre or within the reactants' and products' complexes, and a metal's uptake of water are all taken to be fast.", "barriers_and_rates": "The barrier is the largest rise in free energy along the path, from the separate reactants, their complex, or any intermediate that is reached before that rise's top. B3LYP-D4, with estimated thermal terms, judges which minima off the path are so reached. But where such a minimum seemed deep enough to raise the barrier, and its way in lay within about 30 kJ/mol of that top, ωB97M-V at 25 °C settles it for all methods. Every method's barrier is along the path that is lowest by ωB97M-V, which needn't be its own lowest. Rates are Eyring's, with no tunnelling or recrossing. The continuum is that of pure water at 25 °C at every temperature, which is a rough stand-in for a hot or concentrated bath, and its own entropy is counted in the energy. Bringing molecules together costs a gas's entropy here, so a barrier from the separate reactants probably grows too fast with temperature, by roughly 15 kJ/mol in 100 K, and these rates give no reliable activation energy."}, "known_errors": "These calculations missed their check against measurements, in every method. On 31 measured rates of molecules in water, ωB97M-V's barriers are 13 kJ/mol (17%) off on average, which is over a hundredfold in rate. It orders 49 of 53 clearly different pairs of molecules' rates rightly, but its differences are about as far off as the measured ones are large. Against 19 etch rates of Si, Ge and their compounds, each taken as one site's barrier, it's 27 kJ/mol (30%) off, and orders only 16 of 21 clear pairs rightly, so it doesn't predict selectivities. Its 22 activation energies are 30 kJ/mol (51%) too low on average. No molecule tested an oxidation, fluoride's attack on Si, or any bond of Si or Ge but Si–O, and nothing tested HfO₂, ZrO₂, a low-k film or any III–V compound but AlN. For Si–N bonds, ωB97M-V's barriers are 38 kJ/mol (40%) too low on average against six etch rates of silicon nitride, and they wrongly make it faster than silica in dilute HF. In our own tests, three new searches in place of the one, with an earlier and less thorough way of following them up, moved 102 barriers by 4 kJ/mol (6%) on average, 13 of them by over 10, and by at most 26. Converging and vibrating the structures again in a triple-zeta basis on every atom moved 21 smaller cases' barriers by 1.2 kJ/mol (1.4%) on average, and by at most 4. The forces leave out the grid's response. Adding it, on a finer grid, moved 34 structures' free energies by 0.3 kJ/mol on average (0.4% of a typical barrier), and by at most 3.", "separate_reactants": {"about": "The zero of every level is the cluster alone at 1 mol/L, and the etchant together with its waters at 1 mol/L, each in the continuum. The etchant's waters are arranged as in a further search, for forms with fewer hydrogen bonds, whose softer vibrations lower the free energy. ", "cluster": {"centre": "Si6", "centre's_charge": 2.07, "centre's_neighbours": [{"atoms": "Si6–N5", "group": "NH(Si), which leaves", "length_ang": 1.663, "bond_order": 0.88, "charge": -1.23, "hydrogen_bonds_accepted": 0}, {"atoms": "Si6–F7", "group": "F", "length_ang": 1.598, "bond_order": 0.64, "charge": -0.58, "hydrogen_bonds_accepted": 0, "angle_from_the_leaving_atom": 115}, {"atoms": "Si6–F8", "group": "F", "length_ang": 1.597, "bond_order": 0.64, "charge": -0.57, "hydrogen_bonds_accepted": 0, "angle_from_the_leaving_atom": 115}, {"atoms": "Si6–F9", "group": "F", "length_ang": 1.597, "bond_order": 0.65, "charge": -0.57, "hydrogen_bonds_accepted": 0, "angle_from_the_leaving_atom": 111}], "highest_filled_eV": -9.478, "lowest_empty_eV": 0.656}, "etchant_with_its_waters": {"molecules": "HF₂⁻ + 3 H₂O", "highest_filled_eV": -11.33, "imaginary_modes_counted_as_real_per_cm": ["52i"]}}, "mechanism": "associative: the centre takes a new group, and the bond breaks afterwards", "lowest_path_found": [{"point": "the reactants' complex", "molecules": "Si₂H₈N₄F₃⁺ + 2 F⁻ + 3 H₂O", "free_energy_at_25_C_kJ_per_mol": {"ωB97M-V": 33.4, "PBE0-D3(BJ)": 25.1, "r²SCAN-D4": 19.5, "LC-ωPBE-D3(BJ)": 31.5, "ωB97M-V in C-PCM": 38.2}, "energy_without_thermal_terms_by_ωB97M-V_kJ_per_mol": -47.5, "centre": "Si6", "centre's_charge": 2.06, "centre's_neighbours": [{"atoms": "Si6–N5", "group": "NH(Si), which leaves", "length_ang": 1.66, "bond_order": 0.87, "charge": -1.25, "hydrogen_bonds_accepted": 0}, {"atoms": "Si6–F7", "group": "F", "length_ang": 1.597, "bond_order": 0.64, "charge": -0.57, "hydrogen_bonds_accepted": 0, "angle_from_the_leaving_atom": 117}, {"atoms": "Si6–F8", "group": "F", "length_ang": 1.597, "bond_order": 0.64, "charge": -0.57, "hydrogen_bonds_accepted": 0, "angle_from_the_leaving_atom": 113}, {"atoms": "Si6–F9", "group": "F", "length_ang": 1.594, "bond_order": 0.65, "charge": -0.57, "hydrogen_bonds_accepted": 0, "angle_from_the_leaving_atom": 111}]}, {"point": "saddle 1", "what": "Between the two ends of its descents, Si6–F10 forms.", "unstable_mode_per_cm": "49i", "that_mode_mostly_changes": ["Si6–F10"], "free_energy_at_25_C_kJ_per_mol": {"ωB97M-V": 46.2, "PBE0-D3(BJ)": 42.6, "r²SCAN-D4": 31.6, "LC-ωPBE-D3(BJ)": 46.8, "ωB97M-V in C-PCM": 52.8}, "energy_without_thermal_terms_by_ωB97M-V_kJ_per_mol": -42.8, "centre": "Si6", "centre's_charge": 2.07, "centre's_neighbours": [{"atoms": "Si6–N5", "group": "NH(Si), which leaves", "length_ang": 1.664, "bond_order": 0.84, "charge": -1.23, "hydrogen_bonds_accepted": 0}, {"atoms": "Si6–F7", "group": "F", "length_ang": 1.595, "bond_order": 0.65, "charge": -0.57, "hydrogen_bonds_accepted": 0, "angle_from_the_leaving_atom": 115}, {"atoms": "Si6–F8", "group": "F", "length_ang": 1.595, "bond_order": 0.65, "charge": -0.57, "hydrogen_bonds_accepted": 0, "angle_from_the_leaving_atom": 117}, {"atoms": "Si6–F9", "group": "F", "length_ang": 1.6, "bond_order": 0.64, "charge": -0.58, "hydrogen_bonds_accepted": 0, "angle_from_the_leaving_atom": 110}, {"atoms": "Si6–F10", "group": "F", "length_ang": 2.888, "bond_order": 0.06, "charge": -0.75, "hydrogen_bonds_accepted": 3, "angle_from_the_leaving_atom": 68}]}, {"point": "intermediate 1", "what": "an adduct", "molecules": "Si₂H₈N₄F₄ + F⁻ + 3 H₂O", "free_energy_at_25_C_kJ_per_mol": {"ωB97M-V": -35.6, "PBE0-D3(BJ)": -33.5, "r²SCAN-D4": -44.0, "LC-ωPBE-D3(BJ)": -34.0, "ωB97M-V in C-PCM": -21.3}, "energy_without_thermal_terms_by_ωB97M-V_kJ_per_mol": -127.3, "centre": "Si6", "centre's_charge": 2.0, "centre's_neighbours": [{"atoms": "Si6–N5", "group": "NH(Si), which leaves", "length_ang": 1.722, "bond_order": 0.76, "charge": -1.2, "hydrogen_bonds_accepted": 0}, {"atoms": "Si6–F7", "group": "F", "length_ang": 1.707, "bond_order": 0.5, "charge": -0.64, "hydrogen_bonds_accepted": 1, "angle_from_the_leaving_atom": 91}, {"atoms": "Si6–F8", "group": "F", "length_ang": 1.651, "bond_order": 0.57, "charge": -0.59, "hydrogen_bonds_accepted": 1, "angle_from_the_leaving_atom": 125}, {"atoms": "Si6–F9", "group": "F", "length_ang": 1.633, "bond_order": 0.6, "charge": -0.6, "hydrogen_bonds_accepted": 0, "angle_from_the_leaving_atom": 122}, {"atoms": "Si6–F10", "group": "F", "length_ang": 1.709, "bond_order": 0.49, "charge": -0.64, "hydrogen_bonds_accepted": 0, "angle_from_the_leaving_atom": 90}]}, {"point": "saddle 2", "what": "Between the two ends of its descents, Si6–F10 forms.", "unstable_mode_per_cm": "110i", "that_mode_mostly_changes": ["Si6–F10"], "free_energy_at_25_C_kJ_per_mol": {"ωB97M-V": -4.3, "PBE0-D3(BJ)": 4.7, "r²SCAN-D4": -10.8, "LC-ωPBE-D3(BJ)": -0.9, "ωB97M-V in C-PCM": 9.6}, "energy_without_thermal_terms_by_ωB97M-V_kJ_per_mol": -90.1, "centre": "Si6", "centre's_charge": 1.97, "centre's_neighbours": [{"atoms": "Si6–N5", "group": "NH(Si), which leaves", "length_ang": 1.753, "bond_order": 0.7, "charge": -1.19, "hydrogen_bonds_accepted": 0}, {"atoms": "Si6–F7", "group": "F", "length_ang": 1.684, "bond_order": 0.53, "charge": -0.64, "hydrogen_bonds_accepted": 0, "angle_from_the_leaving_atom": 91}, {"atoms": "Si6–F8", "group": "F", "length_ang": 1.664, "bond_order": 0.54, "charge": -0.61, "hydrogen_bonds_accepted": 1, "angle_from_the_leaving_atom": 105}, {"atoms": "Si6–F9", "group": "F", "length_ang": 1.704, "bond_order": 0.49, "charge": -0.63, "hydrogen_bonds_accepted": 0, "angle_from_the_leaving_atom": 89}, {"atoms": "Si6–F10", "group": "F", "length_ang": 2.544, "bond_order": 0.12, "charge": -0.66, "hydrogen_bonds_accepted": 3, "angle_from_the_leaving_atom": 81}, {"atoms": "Si6–F11", "group": "F", "length_ang": 1.666, "bond_order": 0.57, "charge": -0.61, "hydrogen_bonds_accepted": 0, "angle_from_the_leaving_atom": 158}]}, {"point": "intermediate 2", "what": "an adduct", "molecules": "Si₂H₈N₄F₅⁻ + 3 H₂O", "free_energy_at_25_C_kJ_per_mol": {"ωB97M-V": -39.2, "PBE0-D3(BJ)": -30.0, "r²SCAN-D4": -45.2, "LC-ωPBE-D3(BJ)": -34.7, "ωB97M-V in C-PCM": -32.0}, "energy_without_thermal_terms_by_ωB97M-V_kJ_per_mol": -134.8, "centre": "Si6", "centre's_charge": 1.95, "centre's_neighbours": [{"atoms": "Si6–N5", "group": "NH(Si), which leaves", "length_ang": 1.854, "bond_order": 0.56, "charge": -1.17, "hydrogen_bonds_accepted": 1}, {"atoms": "Si6–F7", "group": "F", "length_ang": 1.738, "bond_order": 0.47, "charge": -0.63, "hydrogen_bonds_accepted": 1, "angle_from_the_leaving_atom": 91}, {"atoms": "Si6–F8", "group": "F", "length_ang": 1.724, "bond_order": 0.48, "charge": -0.66, "hydrogen_bonds_accepted": 1, "angle_from_the_leaving_atom": 91}, {"atoms": "Si6–F9", "group": "F", "length_ang": 1.735, "bond_order": 0.46, "charge": -0.65, "hydrogen_bonds_accepted": 0, "angle_from_the_leaving_atom": 90}, {"atoms": "Si6–F10", "group": "F", "length_ang": 1.707, "bond_order": 0.5, "charge": -0.66, "hydrogen_bonds_accepted": 0, "angle_from_the_leaving_atom": 91}, {"atoms": "Si6–F11", "group": "F", "length_ang": 1.712, "bond_order": 0.51, "charge": -0.66, "hydrogen_bonds_accepted": 0, "angle_from_the_leaving_atom": 179}]}, {"point": "saddle 3", "what": "Between the two ends of its descents, H27 moves from O14 to N5.", "unstable_mode_per_cm": "504i", "that_mode_mostly_changes": ["O14–H27", "N5–H27"], "free_energy_at_25_C_kJ_per_mol": {"ωB97M-V": -14.1, "PBE0-D3(BJ)": -12.6, "r²SCAN-D4": -32.1, "LC-ωPBE-D3(BJ)": -13.9, "ωB97M-V in C-PCM": -2.7}, "energy_without_thermal_terms_by_ωB97M-V_kJ_per_mol": -101.4, "centre": "Si6", "centre's_charge": 1.98, "centre's_neighbours": [{"atoms": "Si6–N5", "group": "NH₂(Si), which leaves", "length_ang": 1.932, "bond_order": 0.46, "charge": -1.03, "hydrogen_bonds_accepted": 0}, {"atoms": "Si6–F7", "group": "F", "length_ang": 1.721, "bond_order": 0.48, "charge": -0.63, "hydrogen_bonds_accepted": 1, "angle_from_the_leaving_atom": 89}, {"atoms": "Si6–F8", "group": "F", "length_ang": 1.702, "bond_order": 0.5, "charge": -0.65, "hydrogen_bonds_accepted": 0, "angle_from_the_leaving_atom": 89}, {"atoms": "Si6–F9", "group": "F", "length_ang": 1.723, "bond_order": 0.47, "charge": -0.64, "hydrogen_bonds_accepted": 0, "angle_from_the_leaving_atom": 89}, {"atoms": "Si6–F10", "group": "F", "length_ang": 1.694, "bond_order": 0.51, "charge": -0.65, "hydrogen_bonds_accepted": 0, "angle_from_the_leaving_atom": 89}, {"atoms": "Si6–F11", "group": "F", "length_ang": 1.691, "bond_order": 0.53, "charge": -0.65, "hydrogen_bonds_accepted": 0, "angle_from_the_leaving_atom": 179}], "other_changing_bonds": [{"atoms": "N5–H27", "length_ang": 1.185, "bond_order": 0.54}, {"atoms": "O14–H27", "length_ang": 1.367, "bond_order": 0.31}]}, {"point": "intermediate 3", "what": "an adduct", "molecules": "Si₂H₈N₄F₅⁻ + 3 H₂O", "free_energy_at_25_C_kJ_per_mol": {"ωB97M-V": -81.4, "PBE0-D3(BJ)": -71.3, "r²SCAN-D4": -86.1, "LC-ωPBE-D3(BJ)": -75.0, "ωB97M-V in C-PCM": -69.0}, "energy_without_thermal_terms_by_ωB97M-V_kJ_per_mol": -179.6, "centre": "Si6", "centre's_charge": 1.99, "centre's_neighbours": [{"atoms": "Si6–N5", "group": "NH₂(Si), which leaves", "length_ang": 1.976, "bond_order": 0.42, "charge": -0.94, "hydrogen_bonds_accepted": 0}, {"atoms": "Si6–F7", "group": "F", "length_ang": 1.711, "bond_order": 0.49, "charge": -0.63, "hydrogen_bonds_accepted": 1, "angle_from_the_leaving_atom": 88}, {"atoms": "Si6–F8", "group": "F", "length_ang": 1.694, "bond_order": 0.51, "charge": -0.64, "hydrogen_bonds_accepted": 0, "angle_from_the_leaving_atom": 88}, {"atoms": "Si6–F9", "group": "F", "length_ang": 1.696, "bond_order": 0.5, "charge": -0.64, "hydrogen_bonds_accepted": 0, "angle_from_the_leaving_atom": 89}, {"atoms": "Si6–F10", "group": "F", "length_ang": 1.712, "bond_order": 0.49, "charge": -0.63, "hydrogen_bonds_accepted": 1, "angle_from_the_leaving_atom": 87}, {"atoms": "Si6–F11", "group": "F", "length_ang": 1.681, "bond_order": 0.54, "charge": -0.64, "hydrogen_bonds_accepted": 0, "angle_from_the_leaving_atom": 178}]}, {"point": "saddle 4", "what": "Between the two ends of its descents, Si6–N5 breaks.", "unstable_mode_per_cm": "82i", "that_mode_mostly_changes": ["N5–Si6"], "free_energy_at_25_C_kJ_per_mol": {"ωB97M-V": -38.4, "PBE0-D3(BJ)": -34.6, "r²SCAN-D4": -47.9, "LC-ωPBE-D3(BJ)": -28.4, "ωB97M-V in C-PCM": -32.2}, "energy_without_thermal_terms_by_ωB97M-V_kJ_per_mol": -127.2, "centre": "Si6", "centre's_charge": 2.08, "centre's_neighbours": [{"atoms": "Si6–N5", "group": "NH₂(Si), which leaves", "length_ang": 3.283, "bond_order": 0.03, "charge": -1.03, "hydrogen_bonds_accepted": 0}, {"atoms": "Si6–F7", "group": "F", "length_ang": 1.636, "bond_order": 0.59, "charge": -0.6, "hydrogen_bonds_accepted": 0, "angle_from_the_leaving_atom": 66}, {"atoms": "Si6–F8", "group": "F", "length_ang": 1.637, "bond_order": 0.59, "charge": -0.6, "hydrogen_bonds_accepted": 0, "angle_from_the_leaving_atom": 74}, {"atoms": "Si6–F9", "group": "F", "length_ang": 1.685, "bond_order": 0.53, "charge": -0.61, "hydrogen_bonds_accepted": 1, "angle_from_the_leaving_atom": 90}, {"atoms": "Si6–F10", "group": "F", "length_ang": 1.685, "bond_order": 0.53, "charge": -0.61, "hydrogen_bonds_accepted": 1, "angle_from_the_leaving_atom": 81}, {"atoms": "Si6–F11", "group": "F", "length_ang": 1.622, "bond_order": 0.6, "charge": -0.6, "hydrogen_bonds_accepted": 0, "angle_from_the_leaving_atom": 174}]}, {"point": "the products' complex", "molecules": "SiHOF₅²⁻ + SiH₉N₄⁺ + 2 H₂O", "free_energy_at_25_C_kJ_per_mol": {"ωB97M-V": -72.9, "PBE0-D3(BJ)": -63.3, "r²SCAN-D4": -81.2, "LC-ωPBE-D3(BJ)": -66.3, "ωB97M-V in C-PCM": -70.3}, "energy_without_thermal_terms_by_ωB97M-V_kJ_per_mol": -169.6, "centre": "Si6", "centre's_charge": 1.98, "centre's_neighbours": [{"atoms": "Si6–N5", "group": "NH₂(Si), which leaves", "length_ang": 6.049, "bond_order": 0, "charge": -1.04, "hydrogen_bonds_accepted": 0}, {"atoms": "Si6–F7", "group": "F", "length_ang": 1.711, "bond_order": 0.5, "charge": -0.66, "hydrogen_bonds_accepted": 0}, {"atoms": "Si6–F8", "group": "F", "length_ang": 1.717, "bond_order": 0.48, "charge": -0.64, "hydrogen_bonds_accepted": 1}, {"atoms": "Si6–F9", "group": "F", "length_ang": 1.724, "bond_order": 0.48, "charge": -0.65, "hydrogen_bonds_accepted": 1}, {"atoms": "Si6–F10", "group": "F", "length_ang": 1.707, "bond_order": 0.51, "charge": -0.66, "hydrogen_bonds_accepted": 0}, {"atoms": "Si6–F11", "group": "F", "length_ang": 1.712, "bond_order": 0.5, "charge": -0.66, "hydrogen_bonds_accepted": 0}, {"atoms": "Si6–O12", "group": "OH", "length_ang": 1.782, "bond_order": 0.52, "charge": -0.86, "hydrogen_bonds_accepted": 2}], "imaginary_modes_counted_as_real_per_cm": ["27i"]}], "barrier": {"at_25_C_kJ_per_mol": {"ωB97M-V": 46.2, "PBE0-D3(BJ)": 42.6, "r²SCAN-D4": 38.2, "LC-ωPBE-D3(BJ)": 46.8, "ωB97M-V in C-PCM": 52.8}, "range_over_the_methods_kJ_per_mol": 14.6, "that_range_as_percent_of_ωB97M-V's_barrier": 32, "by_ωB97M-V_it_runs": "from the separate reactants to saddle 1", "its_parts_by_ωB97M-V_kJ_per_mol": {"energy_in_a_vacuum": 6.2, "the_continuum": -49.0, "zero_point_energy": 22.3, "thermal_enthalpy": -8.1, "minus_T_times_entropy": 74.8}, "the_same_rise_by_the_structures'_B3LYP-D4_kJ_per_mol": 35.1}, "rates": [{"celsius": 25, "barrier_by_ωB97M-V_kJ_per_mol": 46.2, "log10_of_the_rate_per_second_with_1_mol_per_L_of_etchant": {"ωB97M-V": 4.7, "PBE0-D3(BJ)": 5.3, "r²SCAN-D4": 6.1, "LC-ωPBE-D3(BJ)": 4.6, "ωB97M-V in C-PCM": 3.5}, "log10_of_the_dilute_rate_constant_from_the_separate_reactants_by_ωB97M-V_L_per_mol_s": 4.7}, {"celsius": 80, "barrier_by_ωB97M-V_kJ_per_mol": 59.2, "log10_of_the_rate_per_second_with_1_mol_per_L_of_etchant": {"ωB97M-V": 4.1, "PBE0-D3(BJ)": 4.6, "r²SCAN-D4": 6.3, "LC-ωPBE-D3(BJ)": 4.0, "ωB97M-V in C-PCM": 3.1}}], "another_path": {"mechanism": "associative: the centre takes a new group, and the bond breaks afterwards", "points": ["the reactants' complex", {"point": "saddle 5", "what": "Between the two ends of its descents, Si6–O12 forms.", "unstable_mode_per_cm": "90i", "that_mode_mostly_changes": ["Si6–O12"], "free_energy_at_25_C_kJ_per_mol": {"ωB97M-V": 49.4, "PBE0-D3(BJ)": 46.3, "r²SCAN-D4": 35.4, "LC-ωPBE-D3(BJ)": 49.9, "ωB97M-V in C-PCM": 56.8}, "energy_without_thermal_terms_by_ωB97M-V_kJ_per_mol": -42.0, "centre": "Si6", "centre's_charge": 2.03, "centre's_neighbours": [{"atoms": "Si6–N5", "group": "NH(Si), which leaves", "length_ang": 1.674, "bond_order": 0.84, "charge": -1.24, "hydrogen_bonds_accepted": 0}, {"atoms": "Si6–F7", "group": "F", "length_ang": 1.596, "bond_order": 0.65, "charge": -0.57, "hydrogen_bonds_accepted": 0, "angle_from_the_leaving_atom": 117}, {"atoms": "Si6–F8", "group": "F", "length_ang": 1.618, "bond_order": 0.61, "charge": -0.59, "hydrogen_bonds_accepted": 0, "angle_from_the_leaving_atom": 106}, {"atoms": "Si6–F9", "group": "F", "length_ang": 1.6, "bond_order": 0.64, "charge": -0.57, "hydrogen_bonds_accepted": 0, "angle_from_the_leaving_atom": 121}, {"atoms": "Si6–O12", "group": "OH₂", "length_ang": 2.622, "bond_order": 0.12, "charge": -0.82, "hydrogen_bonds_accepted": 0, "angle_from_the_leaving_atom": 81}]}, {"point": "intermediate 4", "what": "an adduct", "molecules": "Si₂H₁₀N₄OF₃⁺ + 2 F⁻ + 2 H₂O", "free_energy_at_25_C_kJ_per_mol": {"ωB97M-V": 11.3, "PBE0-D3(BJ)": 6.0, "r²SCAN-D4": -5.2, "LC-ωPBE-D3(BJ)": 7.9, "ωB97M-V in C-PCM": 12.6}, "energy_without_thermal_terms_by_ωB97M-V_kJ_per_mol": -84.4, "centre": "Si6", "centre's_charge": 1.98, "centre's_neighbours": [{"atoms": "Si6–N5", "group": "NH(Si), which leaves", "length_ang": 1.721, "bond_order": 0.76, "charge": -1.21, "hydrogen_bonds_accepted": 0}, {"atoms": "Si6–F7", "group": "F", "length_ang": 1.643, "bond_order": 0.58, "charge": -0.61, "hydrogen_bonds_accepted": 0, "angle_from_the_leaving_atom": 120}, {"atoms": "Si6–F8", "group": "F", "length_ang": 1.697, "bond_order": 0.52, "charge": -0.65, "hydrogen_bonds_accepted": 0, "angle_from_the_leaving_atom": 93}, {"atoms": "Si6–F9", "group": "F", "length_ang": 1.643, "bond_order": 0.58, "charge": -0.6, "hydrogen_bonds_accepted": 0, "angle_from_the_leaving_atom": 122}, {"atoms": "Si6–O12", "group": "OH₂", "length_ang": 1.794, "bond_order": 0.48, "charge": -0.78, "hydrogen_bonds_accepted": 0, "angle_from_the_leaving_atom": 93}]}, {"point": "saddle 6", "what": "Between the two ends of its descents, H23 moves from O12 to O13 and H26 moves from O13 to F10.", "unstable_mode_per_cm": "492i", "that_mode_mostly_changes": ["O12–H23", "O13–H23"], "free_energy_at_25_C_kJ_per_mol": {"ωB97M-V": 29.4, "PBE0-D3(BJ)": 18.9, "r²SCAN-D4": 8.0, "LC-ωPBE-D3(BJ)": 20.6, "ωB97M-V in C-PCM": 32.2}, "energy_without_thermal_terms_by_ωB97M-V_kJ_per_mol": -54.7, "centre": "Si6", "centre's_charge": 1.97, "centre's_neighbours": [{"atoms": "Si6–N5", "group": "NH(Si), which leaves", "length_ang": 1.738, "bond_order": 0.73, "charge": -1.2, "hydrogen_bonds_accepted": 1}, {"atoms": "Si6–F7", "group": "F", "length_ang": 1.65, "bond_order": 0.58, "charge": -0.61, "hydrogen_bonds_accepted": 0, "angle_from_the_leaving_atom": 119}, {"atoms": "Si6–F8", "group": "F", "length_ang": 1.709, "bond_order": 0.51, "charge": -0.65, "hydrogen_bonds_accepted": 0, "angle_from_the_leaving_atom": 91}, {"atoms": "Si6–F9", "group": "F", "length_ang": 1.648, "bond_order": 0.58, "charge": -0.61, "hydrogen_bonds_accepted": 0, "angle_from_the_leaving_atom": 122}, {"atoms": "Si6–O12", "group": "OH", "length_ang": 1.756, "bond_order": 0.54, "charge": -0.84, "hydrogen_bonds_accepted": 1, "angle_from_the_leaving_atom": 95}], "other_changing_bonds": [{"atoms": "F10–H26", "length_ang": 1.298, "bond_order": 0.28}, {"atoms": "O12–H23", "length_ang": 1.264, "bond_order": 0.36}, {"atoms": "O13–H23", "length_ang": 1.152, "bond_order": 0.47}, {"atoms": "O13–H26", "length_ang": 1.089, "bond_order": 0.56}]}, {"point": "intermediate 5", "what": "an adduct", "molecules": "Si₂H₉N₄OF₃ + HF₂⁻ + 2 H₂O", "free_energy_at_25_C_kJ_per_mol": {"ωB97M-V": -18.9, "PBE0-D3(BJ)": -22.0, "r²SCAN-D4": -27.3, "LC-ωPBE-D3(BJ)": -22.0, "ωB97M-V in C-PCM": -20.2}, "energy_without_thermal_terms_by_ωB97M-V_kJ_per_mol": -101.3, "centre": "Si6", "centre's_charge": 1.96, "centre's_neighbours": [{"atoms": "Si6–N5", "group": "NH(Si), which leaves", "length_ang": 1.733, "bond_order": 0.73, "charge": -1.2, "hydrogen_bonds_accepted": 0}, {"atoms": "Si6–F7", "group": "F", "length_ang": 1.647, "bond_order": 0.58, "charge": -0.61, "hydrogen_bonds_accepted": 0, "angle_from_the_leaving_atom": 120}, {"atoms": "Si6–F8", "group": "F", "length_ang": 1.722, "bond_order": 0.46, "charge": -0.65, "hydrogen_bonds_accepted": 0, "angle_from_the_leaving_atom": 89}, {"atoms": "Si6–F9", "group": "F", "length_ang": 1.711, "bond_order": 0.5, "charge": -0.66, "hydrogen_bonds_accepted": 0, "angle_from_the_leaving_atom": 92}, {"atoms": "Si6–O12", "group": "OH", "length_ang": 1.681, "bond_order": 0.68, "charge": -0.89, "hydrogen_bonds_accepted": 1, "angle_from_the_leaving_atom": 125}]}, {"point": "saddle 7", "what": "Between the two ends of its descents, H22 moves from O13 to N5.", "unstable_mode_per_cm": "918i", "that_mode_mostly_changes": ["O13–H22", "N5–H22"], "free_energy_at_25_C_kJ_per_mol": {"ωB97M-V": 44.6, "PBE0-D3(BJ)": 30.0, "r²SCAN-D4": 20.7, "LC-ωPBE-D3(BJ)": 32.7, "ωB97M-V in C-PCM": 45.2}, "energy_without_thermal_terms_by_ωB97M-V_kJ_per_mol": -37.2, "centre": "Si6", "centre's_charge": 1.98, "centre's_neighbours": [{"atoms": "Si6–N5", "group": "NH₂(Si), which leaves", "length_ang": 1.816, "bond_order": 0.58, "charge": -1.07, "hydrogen_bonds_accepted": 0}, {"atoms": "Si6–F7", "group": "F", "length_ang": 1.639, "bond_order": 0.6, "charge": -0.6, "hydrogen_bonds_accepted": 0, "angle_from_the_leaving_atom": 116}, {"atoms": "Si6–F8", "group": "F", "length_ang": 1.693, "bond_order": 0.5, "charge": -0.64, "hydrogen_bonds_accepted": 0, "angle_from_the_leaving_atom": 89}, {"atoms": "Si6–F9", "group": "F", "length_ang": 1.708, "bond_order": 0.5, "charge": -0.65, "hydrogen_bonds_accepted": 0, "angle_from_the_leaving_atom": 90}, {"atoms": "Si6–O12", "group": "OH", "length_ang": 1.66, "bond_order": 0.74, "charge": -0.91, "hydrogen_bonds_accepted": 0, "angle_from_the_leaving_atom": 123}], "other_changing_bonds": [{"atoms": "N5–H22", "length_ang": 1.247, "bond_order": 0.47}, {"atoms": "O13–H22", "length_ang": 1.279, "bond_order": 0.37}]}, {"point": "intermediate 6", "what": "an adduct", "molecules": "Si₂H₉N₄OF₃ + HF₂⁻ + 2 H₂O", "free_energy_at_25_C_kJ_per_mol": {"ωB97M-V": -4.9, "PBE0-D3(BJ)": -10.4, "r²SCAN-D4": -18.7, "LC-ωPBE-D3(BJ)": -6.4, "ωB97M-V in C-PCM": -1.4}, "energy_without_thermal_terms_by_ωB97M-V_kJ_per_mol": -92.2, "centre": "Si6", "centre's_charge": 2.0, "centre's_neighbours": [{"atoms": "Si6–N5", "group": "NH₂(Si), which leaves", "length_ang": 1.977, "bond_order": 0.44, "charge": -0.97, "hydrogen_bonds_accepted": 0}, {"atoms": "Si6–F7", "group": "F", "length_ang": 1.634, "bond_order": 0.59, "charge": -0.6, "hydrogen_bonds_accepted": 0, "angle_from_the_leaving_atom": 87}, {"atoms": "Si6–F8", "group": "F", "length_ang": 1.674, "bond_order": 0.55, "charge": -0.64, "hydrogen_bonds_accepted": 0, "angle_from_the_leaving_atom": 176}, {"atoms": "Si6–F9", "group": "F", "length_ang": 1.635, "bond_order": 0.59, "charge": -0.6, "hydrogen_bonds_accepted": 0, "angle_from_the_leaving_atom": 86}, {"atoms": "Si6–O12", "group": "OH", "length_ang": 1.641, "bond_order": 0.77, "charge": -0.93, "hydrogen_bonds_accepted": 0, "angle_from_the_leaving_atom": 92}]}, {"point": "saddle 8", "what": "Between the two ends of its descents, Si6–F11 forms and H27 moves from F11 to F10.", "unstable_mode_per_cm": "97i", "that_mode_mostly_changes": ["Si6–F11"], "free_energy_at_25_C_kJ_per_mol": {"ωB97M-V": 18.9, "PBE0-D3(BJ)": 20.8, "r²SCAN-D4": 7.3, "LC-ωPBE-D3(BJ)": 21.6, "ωB97M-V in C-PCM": 27.7}, "energy_without_thermal_terms_by_ωB97M-V_kJ_per_mol": -72.5, "centre": "Si6", "centre's_charge": 1.97, "centre's_neighbours": [{"atoms": "Si6–N5", "group": "NH₂(Si), which leaves", "length_ang": 1.969, "bond_order": 0.44, "charge": -0.95, "hydrogen_bonds_accepted": 0}, {"atoms": "Si6–F7", "group": "F", "length_ang": 1.644, "bond_order": 0.56, "charge": -0.62, "hydrogen_bonds_accepted": 0, "angle_from_the_leaving_atom": 93}, {"atoms": "Si6–F8", "group": "F", "length_ang": 1.671, "bond_order": 0.55, "charge": -0.63, "hydrogen_bonds_accepted": 0, "angle_from_the_leaving_atom": 168}, {"atoms": "Si6–F9", "group": "F", "length_ang": 1.663, "bond_order": 0.56, "charge": -0.62, "hydrogen_bonds_accepted": 0, "angle_from_the_leaving_atom": 83}, {"atoms": "Si6–F11", "group": "F", "length_ang": 2.519, "bond_order": 0.12, "charge": -0.61, "hydrogen_bonds_accepted": 2, "angle_from_the_leaving_atom": 79}, {"atoms": "Si6–O12", "group": "OH", "length_ang": 1.661, "bond_order": 0.73, "charge": -0.94, "hydrogen_bonds_accepted": 0, "angle_from_the_leaving_atom": 93}], "other_changing_bonds": [{"atoms": "F10–H27", "length_ang": 1.096, "bond_order": 0.46}, {"atoms": "F11–H27", "length_ang": 1.2, "bond_order": 0.36}]}, {"point": "intermediate 7", "what": "an adduct", "molecules": "Si₂H₁₀N₄OF₄ + F⁻ + 2 H₂O", "free_energy_at_25_C_kJ_per_mol": {"ωB97M-V": -45.8, "PBE0-D3(BJ)": -40.7, "r²SCAN-D4": -55.6, "LC-ωPBE-D3(BJ)": -45.9, "ωB97M-V in C-PCM": -38.4}, "energy_without_thermal_terms_by_ωB97M-V_kJ_per_mol": -145.5, "centre": "Si6", "centre's_charge": 1.96, "centre's_neighbours": [{"atoms": "Si6–N5", "group": "NH₂(Si), which leaves", "length_ang": 2.035, "bond_order": 0.38, "charge": -0.96, "hydrogen_bonds_accepted": 0}, {"atoms": "Si6–F7", "group": "F", "length_ang": 1.708, "bond_order": 0.48, "charge": -0.63, "hydrogen_bonds_accepted": 1, "angle_from_the_leaving_atom": 89}, {"atoms": "Si6–F8", "group": "F", "length_ang": 1.709, "bond_order": 0.5, "charge": -0.64, "hydrogen_bonds_accepted": 0, "angle_from_the_leaving_atom": 85}, {"atoms": "Si6–F9", "group": "F", "length_ang": 1.691, "bond_order": 0.53, "charge": -0.65, "hydrogen_bonds_accepted": 0, "angle_from_the_leaving_atom": 175}, {"atoms": "Si6–F10", "group": "F", "length_ang": 1.705, "bond_order": 0.5, "charge": -0.66, "hydrogen_bonds_accepted": 0, "angle_from_the_leaving_atom": 86}, {"atoms": "Si6–O12", "group": "OH", "length_ang": 1.735, "bond_order": 0.59, "charge": -0.91, "hydrogen_bonds_accepted": 1, "angle_from_the_leaving_atom": 90}]}, {"point": "saddle 9", "what": "Between the two ends of its descents, Si6–N5 breaks.", "unstable_mode_per_cm": "56i", "that_mode_mostly_changes": ["N5–Si6"], "free_energy_at_25_C_kJ_per_mol": {"ωB97M-V": -34.9, "PBE0-D3(BJ)": -29.9, "r²SCAN-D4": -44.5, "LC-ωPBE-D3(BJ)": -30.2, "ωB97M-V in C-PCM": -30.8}, "energy_without_thermal_terms_by_ωB97M-V_kJ_per_mol": -126.0, "centre": "Si6", "centre's_charge": 2.03, "centre's_neighbours": [{"atoms": "Si6–N5", "group": "NH₂(Si), which leaves", "length_ang": 3.087, "bond_order": 0.05, "charge": -1.03, "hydrogen_bonds_accepted": 0}, {"atoms": "Si6–F7", "group": "F", "length_ang": 1.694, "bond_order": 0.51, "charge": -0.62, "hydrogen_bonds_accepted": 1, "angle_from_the_leaving_atom": 86}, {"atoms": "Si6–F8", "group": "F", "length_ang": 1.655, "bond_order": 0.57, "charge": -0.6, "hydrogen_bonds_accepted": 0, "angle_from_the_leaving_atom": 72}, {"atoms": "Si6–F9", "group": "F", "length_ang": 1.635, "bond_order": 0.58, "charge": -0.61, "hydrogen_bonds_accepted": 0, "angle_from_the_leaving_atom": 175}, {"atoms": "Si6–F10", "group": "F", "length_ang": 1.688, "bond_order": 0.53, "charge": -0.64, "hydrogen_bonds_accepted": 0, "angle_from_the_leaving_atom": 84}, {"atoms": "Si6–O12", "group": "OH", "length_ang": 1.679, "bond_order": 0.68, "charge": -0.89, "hydrogen_bonds_accepted": 1, "angle_from_the_leaving_atom": 75}]}, "the products' complex"], "barrier_at_25_C_kJ_per_mol": {"ωB97M-V": 63.5, "PBE0-D3(BJ)": 52.1, "r²SCAN-D4": 48.0, "LC-ωPBE-D3(BJ)": 54.7, "ωB97M-V in C-PCM": 65.4}}, "net_reaction": {"about": "That bond's reaction with the neutral reagent, between separate molecules in the continuum with no explicit water, each at 1 mol/L but for water, which is pure. Against eight measured equilibria, ωB97M-V's net reactions are 28 kJ/mol (109%) too favourable for the four in which HF replaces a borate's OH, and 6 (47%) off on average for the rest. Against the NBS tables (Wagman et al., J. Phys. Chem. Ref. Data 11, Suppl. 2, 1982), ωB97M-V in SMD hydrates a lone HF 14 kJ/mol (43%) too weakly, and a water 4 kJ/mol (16%) too strongly, which by itself makes the side with HF too high.", "smiles": "F + N[Si](N)(N)N[Si](F)(F)F >> F[Si](F)(F)F + N[Si](N)(N)N", "free_energy_at_25_C_kJ_per_mol": {"ωB97M-V": -30.4, "PBE0-D3(BJ)": -27.1, "r²SCAN-D4": -36.3, "LC-ωPBE-D3(BJ)": -23.5, "CCSD(T)": -35.8, "ωB97M-V in C-PCM": -34.6}, "energy_without_thermal_terms_by_ωB97M-V_kJ_per_mol": -21.5}, "other_saddles_or_held_points": {"about": "These are the structures' own B3LYP-D4 energies, with no thermal terms, above the reactants' complex. None is on the paths above.", "list": [{"between": ["intermediate 7", "an adduct"], "is_a_saddle": true, "energy_kJ_per_mol": -46.8, "changing_bonds_ang": ["N–H 1.26", "O–H 1.25"]}, {"between": ["intermediate 1", "an adduct"], "is_a_saddle": true, "energy_kJ_per_mol": -23.8, "changing_bonds_ang": ["Si–O 2.67"]}, {"between": ["an adduct", "an adduct"], "is_a_saddle": true, "energy_kJ_per_mol": -15.3, "changing_bonds_ang": ["Si–O 3.26"]}, {"between": ["intermediate 7", "an adduct"], "is_a_saddle": true, "energy_kJ_per_mol": -13.3, "changing_bonds_ang": ["N–H 1.72", "O–H 1.30", "O–H 1.02", "O–H 1.14"]}, {"between": ["intermediate 1", "an adduct"], "is_a_saddle": true, "energy_kJ_per_mol": -8.1, "changing_bonds_ang": ["N–H 1.25", "F–H 1.20"]}, {"between": ["the reactants' complex", "intermediate 5"], "is_a_saddle": true, "energy_kJ_per_mol": 20.5, "changing_bonds_ang": ["Si–O 2.47"]}]}, "starts_in_the_search": 8674, "doubts": ["Some of these results are doubtful; see the notes after them."], "series": ["SiF₃ bound to N, in which what changes is the group that leaves", "SiF₃–NHSi(NH₂)₃ with each etchant"], "structures_ang": {"the separate cluster": ["N 0.958 1.540 -1.154", "Si -0.173 0.371 -0.635", "N -1.023 1.132 0.652", "N -0.908 -0.220 -2.062", "N 0.402 -1.086 0.161", "Si 0.631 -1.305 1.794", "F -0.702 -1.359 2.674", "F 1.518 -0.186 2.509", "F 1.370 -2.691 2.084", "H 1.450 2.126 -0.484", "H 1.519 1.382 -1.987", "H -1.227 2.128 0.588", "H -1.792 0.649 1.112", "H -1.236 0.429 -2.774", "H -1.487 -1.055 -2.037", "H 0.701 -1.854 -0.442"], "the reactants' complex": ["N 0.597 -0.111 -2.892", "Si -0.175 -0.193 -1.392", "N -0.288 1.443 -0.590", "N -1.774 -0.704 -1.543", "N 0.776 -1.085 -0.267", "Si 0.387 -2.509 0.492", "F -0.848 -2.463 1.504", "F -0.005 -3.683 -0.517", "F 1.610 -3.052 1.358", "F -1.276 1.076 1.807", "F 2.789 0.172 0.993", "O 0.968 0.197 2.950", "O 2.379 2.392 -0.191", "O -3.330 -0.313 1.059", "H 1.601 -0.251 -2.978", "H 0.217 0.422 -3.671", "H -0.859 2.105 -1.127", "H -0.718 1.355 0.386", "H -2.061 -1.361 -2.264", "H -2.447 -0.625 -0.776", "H 1.613 -0.600 0.154", "H 2.445 3.109 0.456", "H 1.653 0.209 2.239", "H 0.137 0.511 2.517", "H 2.606 1.551 0.316", "H 0.653 1.883 -0.463", "H -4.088 0.288 1.056", "H -2.562 0.237 1.385"], "saddle 1": ["N 1.422 -0.013 -2.473", "Si -0.041 -0.022 -1.633", "N -0.373 1.579 -0.828", "N -1.349 -0.217 -2.683", "N 0.079 -1.090 -0.290", "Si -0.735 -2.447 0.225", "F 0.176 -3.724 0.515", "F -1.661 -2.286 1.513", "F -1.746 -2.940 -0.914", "F 1.104 -1.447 2.214", "F 1.454 2.155 0.933", "O -0.077 0.829 2.671", "O 3.073 0.063 1.274", "O -2.344 1.026 1.191", "H 2.290 -0.304 -2.029", "H 1.585 0.588 -3.277", "H -0.492 2.348 -1.496", "H -1.231 1.529 -0.238", "H -2.301 -0.004 -2.391", "H -1.335 -0.946 -3.393", "H 0.752 -0.836 0.449", "H 2.531 0.875 1.115", "H 0.326 -0.078 2.564", "H 0.494 1.395 2.092", "H 2.418 -0.566 1.670", "H 0.414 1.856 -0.148", "H -1.564 0.929 1.803", "H -2.870 1.748 1.564"], "intermediate 1": ["N -1.317 -0.950 -0.005", "Si -0.198 -0.641 -1.435", "N -0.902 0.611 -2.361", "N -0.253 -2.117 -2.268", "N 1.224 -0.029 -0.716", "Si 2.245 -0.768 0.457", "F 3.131 0.677 0.652", "F 1.981 -0.775 2.086", "F 3.607 -1.574 0.052", "F 1.332 -2.209 0.350", "F -1.257 1.212 1.575", "O -0.480 -0.393 3.528", "O 1.010 2.625 1.534", "O -2.492 2.320 -0.515", "H -1.005 -1.756 0.549", "H -2.285 -1.143 -0.287", "H -0.318 1.398 -2.644", "H -1.546 0.366 -3.112", "H -0.001 -2.139 -3.255", "H 0.015 -2.983 -1.805", "H 1.455 0.935 -0.953", "H -1.330 -0.114 0.645", "H -0.813 0.235 2.839", "H 0.387 -0.661 3.180", "H 1.736 2.038 1.265", "H 0.197 2.061 1.524", "H -2.041 1.783 -1.201", "H -2.083 1.990 0.321"], "saddle 2": ["N 0.299 0.668 -2.813", "Si -0.404 0.125 -1.371", "N -0.909 1.571 -0.310", "N -1.873 -0.682 -1.750", "N 0.748 -0.686 -0.436", "Si 0.595 -1.215 1.228", "F 2.268 -1.337 1.378", "F 0.318 -2.853 1.123", "F -1.052 -0.784 1.169", "F 0.854 1.281 1.648", "F 0.504 -1.081 2.887", "O -1.333 -3.478 -1.166", "O -0.243 1.583 3.988", "O 2.819 2.022 0.090", "H -0.253 1.085 -3.558", "H 1.273 0.959 -2.855", "H -1.862 1.498 0.063", "H -0.251 1.610 0.516", "H -2.193 -0.640 -2.718", "H -2.669 -0.590 -1.121", "H 1.675 -0.780 -0.846", "H -0.338 0.664 4.280", "H -1.523 -2.542 -1.418", "H -0.756 -3.390 -0.387", "H 0.187 1.487 3.095", "H -0.854 2.463 -0.813", "H 2.890 1.331 -0.585", "H 2.085 1.712 0.683"], "intermediate 2": ["N 0.011 0.590 -2.339", "Si -0.559 -0.041 -0.872", "N -1.271 1.331 0.162", "N -1.862 -1.092 -1.261", "N 0.698 -0.581 0.122", "Si 0.455 -1.186 1.858", "F 0.581 -2.839 1.336", "F 0.277 0.431 2.429", "F -1.262 -1.237 1.611", "F 2.139 -1.145 2.134", "F 0.215 -1.755 3.454", "O -0.599 -3.695 -0.987", "O 0.589 3.506 0.059", "O 2.486 1.565 0.289", "H -0.605 0.775 -3.127", "H 0.859 1.149 -2.383", "H -2.226 1.589 -0.110", "H -1.284 1.060 1.155", "H -2.524 -1.315 -0.519", "H -2.358 -0.938 -2.138", "H 1.355 -1.177 -0.384", "H 0.672 3.906 -0.819", "H -1.064 -2.855 -1.211", "H -0.146 -3.468 -0.148", "H 1.354 2.879 0.131", "H -0.680 2.192 0.100", "H 1.857 0.784 0.291", "H 2.891 1.564 1.168"], "saddle 3": ["N -0.016 0.654 -2.346", "Si -0.597 0.028 -0.890", "N -1.330 1.380 0.121", "N -1.800 -1.126 -1.231", "N 0.740 -0.468 0.111", "Si 0.442 -1.061 1.926", "F 0.552 -2.691 1.385", "F 0.302 0.567 2.401", "F -1.251 -1.083 1.603", "F 2.117 -1.032 2.177", "F 0.167 -1.590 3.509", "O -0.427 -3.711 -0.986", "O 0.656 3.313 0.376", "O 2.402 1.463 0.006", "H -0.623 0.849 -3.138", "H 0.851 1.184 -2.389", "H -2.182 1.760 -0.309", "H -1.576 1.053 1.064", "H -2.467 -1.372 -0.501", "H -2.255 -1.090 -2.142", "H 1.243 -1.220 -0.371", "H 0.702 3.920 -0.376", "H -0.925 -2.895 -1.212", "H -0.031 -3.478 -0.123", "H 1.416 2.634 0.231", "H -0.650 2.182 0.234", "H 1.530 0.416 0.115", "H 3.011 1.413 0.756"], "intermediate 3": ["N -0.607 0.655 -2.531", "Si -0.951 0.127 -0.955", "N -1.451 1.514 -0.069", "N -1.901 -1.293 -1.129", "N 0.500 -0.395 -0.012", "Si 0.392 -1.022 1.859", "F 0.769 -2.590 1.288", "F 0.033 0.570 2.311", "F -1.260 -1.339 1.641", "F 2.065 -0.674 1.969", "F 0.351 -1.559 3.451", "O -0.120 -3.586 -1.201", "O 0.846 3.196 0.048", "O 2.964 1.940 1.412", "H -0.444 -0.003 -3.290", "H -0.150 1.547 -2.704", "H -2.253 2.033 -0.424", "H -1.521 1.410 0.944", "H -2.282 -1.687 -0.270", "H -2.616 -1.282 -1.857", "H 0.983 -1.132 -0.537", "H 1.107 3.387 -0.866", "H -0.752 -2.839 -1.326", "H 0.254 -3.401 -0.319", "H 2.200 2.337 0.936", "H 0.019 2.652 -0.033", "H 1.162 0.388 -0.007", "H 2.663 1.048 1.669"], "saddle 4": ["N -0.250 0.629 -2.689", "Si -0.324 0.913 -0.977", "N -0.537 2.540 -0.403", "N -1.680 -0.050 -0.481", "N 1.158 0.424 -0.301", "Si 1.033 -1.174 2.564", "F 2.510 -1.166 1.861", "F -0.502 -0.698 2.252", "F 0.705 -2.618 1.760", "F 1.346 0.376 3.145", "F 1.117 -1.869 4.026", "O -0.879 -2.752 -0.583", "O 0.593 -2.117 -2.904", "O -0.186 2.666 2.429", "H -1.131 0.658 -3.205", "H 0.442 1.173 -3.206", "H 0.157 3.227 -0.706", "H -1.465 2.945 -0.534", "H -1.913 -0.003 0.511", "H -2.538 0.049 -1.026", "H 1.706 -0.351 -0.658", "H 0.142 -2.467 -2.104", "H -1.205 -1.811 -0.561", "H -0.309 -2.813 0.205", "H -0.309 2.597 1.448", "H 0.333 -1.163 -2.900", "H 1.669 0.989 0.370", "H 0.318 1.868 2.669"], "the products' complex": ["N 1.431 -0.127 0.613", "Si 1.464 -0.677 -1.148", "N 0.172 0.256 -1.775", "N 1.473 -2.370 -1.007", "N 2.878 -0.204 -1.943", "Si -2.251 -1.004 1.163", "F -3.511 -0.071 1.846", "F -2.306 -0.047 -0.262", "F -1.002 -1.955 0.450", "F -3.407 -2.075 0.507", "F -2.156 -1.943 2.591", "O -1.020 0.115 1.802", "O -1.209 2.748 1.392", "O 0.500 2.967 -0.814", "H 1.804 0.825 0.707", "H 0.462 -0.098 1.052", "H 3.752 -0.715 -1.851", "H -0.748 0.135 -1.335", "H 1.768 -2.931 -1.804", "H 0.691 -2.802 -0.517", "H 3.019 0.743 -2.284", "H -1.199 1.761 1.546", "H 2.010 -0.728 1.211", "H -0.870 -0.034 2.746", "H -2.124 2.957 1.153", "H 0.068 0.274 -2.789", "H 0.419 2.068 -1.210", "H -0.108 2.933 -0.039"], "saddle 5": ["N -2.311 -0.096 1.097", "Si -1.438 0.877 0.033", "N -1.254 0.140 -1.633", "N -2.334 2.284 -0.276", "N 0.202 0.930 0.539", "Si 0.830 1.066 2.085", "F 2.140 1.964 2.244", "F -0.253 1.917 2.932", "F 0.948 -0.217 3.033", "F -0.302 -2.256 -1.447", "F 2.243 0.763 -1.282", "O 2.700 -0.409 0.987", "O 0.996 -2.622 0.764", "O 1.830 -1.333 -2.795", "H -3.328 -0.109 1.110", "H -1.907 -0.912 1.550", "H -2.148 0.097 -2.136", "H -0.608 0.661 -2.240", "H -2.695 2.837 0.499", "H -2.110 2.880 -1.071", "H -0.872 -0.868 -1.569", "H 0.364 -2.475 1.483", "H 2.175 -1.237 0.896", "H 2.674 -0.005 0.078", "H 0.469 -2.484 -0.074", "H 0.921 0.873 -0.218", "H 2.011 -0.522 -2.249", "H 1.059 -1.746 -2.342"], "intermediate 4": ["N 1.498 -0.572 0.008", "Si 0.161 -1.147 1.143", "N -0.550 -2.382 0.218", "N 0.827 -1.811 2.552", "N -0.722 0.246 1.609", "Si -1.755 1.319 0.747", "F -3.256 0.838 0.284", "F -2.411 1.955 2.177", "F -1.277 2.833 0.325", "F 0.556 1.951 -2.202", "F -1.666 -1.128 -2.196", "O -1.152 0.774 -0.852", "O 2.051 2.240 -0.092", "O 0.904 -0.626 -2.841", "H 2.358 -1.111 0.164", "H 1.745 0.435 0.133", "H -0.916 -2.153 -0.712", "H -1.184 -3.018 0.699", "H 1.096 -1.237 3.348", "H 1.329 -2.695 2.536", "H -1.462 -0.079 -1.432", "H -0.824 0.325 2.622", "H -0.460 1.317 -1.385", "H 1.272 -0.681 -1.007", "H 1.497 2.227 -0.922", "H 1.523 2.737 0.551", "H 0.852 0.356 -2.749", "H -0.033 -0.914 -2.729"], "saddle 6": ["N 0.397 -1.081 -1.232", "Si 0.486 -1.170 0.604", "N 0.249 -2.753 1.165", "N 2.097 -0.696 0.836", "N -0.801 -0.249 1.273", "Si -1.137 1.456 1.275", "F -2.610 1.992 0.757", "F -1.791 1.369 2.852", "F -0.045 2.556 1.834", "F 2.571 0.389 -1.962", "F -1.649 0.396 -2.159", "O -0.491 1.729 -0.334", "O 1.702 2.422 -1.070", "O -3.161 -1.124 -0.629", "H 0.402 -2.022 -1.641", "H 1.232 -0.575 -1.621", "H -0.677 -3.152 1.300", "H 0.959 -3.469 1.039", "H 2.497 -0.590 1.765", "H 2.603 -0.167 0.127", "H -0.988 1.291 -1.092", "H -1.155 -0.701 2.118", "H 0.663 2.112 -0.680", "H -0.450 -0.585 -1.619", "H 2.242 2.690 -0.309", "H 2.143 1.517 -1.483", "H -2.678 -0.552 -1.281", "H -2.609 -1.034 0.167"], "intermediate 5": ["N -1.374 -1.883 -0.941", "Si -1.007 -0.729 0.280", "N -0.512 0.736 -0.723", "N -2.452 -0.389 1.097", "N 0.241 -0.974 1.409", "Si 1.880 -1.445 1.100", "F 2.270 -3.043 1.007", "F 1.539 -1.451 -0.588", "F 2.244 -1.461 2.772", "F 1.472 3.661 0.495", "F -0.704 3.023 0.779", "O 3.138 -0.375 0.787", "O -2.534 -0.182 -2.917", "O 2.317 1.561 -1.037", "H -1.955 -2.670 -0.648", "H -0.582 -2.238 -1.477", "H -0.679 1.615 -0.179", "H -1.064 0.801 -1.591", "H -3.333 -0.301 0.595", "H -2.463 0.146 1.963", "H 0.493 0.774 -0.984", "H -2.261 -0.883 -2.273", "H 0.403 3.365 0.648", "H 3.612 -0.082 1.579", "H -3.436 0.056 -2.654", "H -0.021 -0.888 2.390", "H 2.687 0.911 -0.398", "H 2.084 2.344 -0.492"], "saddle 7": ["N 1.544 -1.334 -1.504", "Si 1.196 -0.017 -0.530", "N 0.379 1.354 -1.392", "N 2.582 0.691 0.116", "N -0.082 -0.499 0.610", "Si -0.005 -2.062 1.531", "F -1.428 -2.597 2.143", "F -0.325 -2.898 0.094", "F 0.258 -1.185 2.972", "F -3.159 1.689 0.683", "F -1.620 0.410 -2.749", "O 1.403 -2.920 1.719", "O -2.360 -0.362 -0.471", "O -0.883 2.835 0.627", "H 2.307 -1.342 -2.176", "H 0.942 -2.151 -1.555", "H 1.025 1.887 -1.986", "H -0.425 0.999 -2.020", "H 2.595 1.649 0.460", "H 3.308 0.124 0.550", "H -0.057 2.028 -0.712", "H -1.199 -0.470 0.054", "H -0.159 0.263 1.295", "H 1.903 -2.688 2.515", "H -1.805 2.426 0.665", "H -1.024 3.784 0.499", "H -2.745 0.470 -0.009", "H -2.165 -0.083 -1.428"], "intermediate 6": ["N 0.978 -1.918 0.219", "Si -0.255 -0.929 0.892", "N 0.216 0.456 1.791", "N -1.301 -1.815 1.887", "N -1.027 -0.151 -0.552", "Si -2.751 0.797 -0.357", "F -3.456 -0.676 -0.284", "F -4.244 1.551 -0.302", "F -2.500 1.348 -1.875", "F 2.169 2.152 0.226", "F 0.675 1.955 -1.494", "O -2.226 1.607 0.970", "O 3.313 -0.319 -0.318", "O 2.137 0.095 -2.895", "H 1.365 -2.652 0.813", "H 0.844 -2.285 -0.724", "H 2.540 -0.886 -0.080", "H 0.358 0.342 2.794", "H -1.577 -2.762 1.637", "H -2.012 -1.360 2.456", "H 0.938 1.073 1.406", "H 3.027 0.581 -0.056", "H -1.153 -0.837 -1.306", "H -1.344 1.361 1.352", "H 1.545 0.784 -2.528", "H -0.372 0.554 -0.946", "H 1.440 2.087 -0.616", "H 2.673 -0.153 -2.111"], "saddle 8": ["N 0.405 0.111 2.030", "Si -0.252 -1.149 1.082", "N -1.525 -1.862 1.938", "N 0.907 -2.256 0.459", "N -0.811 -0.310 -0.428", "Si -1.995 1.260 -0.532", "F -3.335 0.369 -0.197", "F -2.766 2.705 -0.863", "F -1.896 0.990 -2.170", "F 1.974 1.946 0.209", "F 0.209 2.264 -1.222", "O -1.492 1.857 0.934", "O 2.810 -0.475 -0.885", "O 1.398 0.615 -3.108", "H 0.487 -0.021 3.037", "H 1.187 0.659 1.664", "H 2.222 -1.126 -0.434", "H -1.842 -2.804 1.717", "H 0.621 -2.876 -0.301", "H 1.446 -2.796 1.138", "H -2.262 -1.310 2.371", "H 2.631 0.372 -0.426", "H -1.259 -1.009 -1.034", "H -0.839 1.330 1.451", "H 0.912 1.282 -2.581", "H 0.020 -0.031 -0.963", "H 1.121 2.123 -0.456", "H 1.924 0.140 -2.429"], "intermediate 7": ["N 0.982 -1.009 -1.153", "Si 0.605 -1.424 0.576", "N -0.245 -2.874 0.422", "N 1.917 -1.592 1.604", "N -0.284 0.022 1.094", "Si 0.582 1.860 1.216", "F 1.762 1.342 0.094", "F 1.510 1.175 2.477", "F 1.348 3.350 1.444", "F -0.650 2.238 2.332", "F -1.171 -0.800 -2.567", "O -0.388 2.403 -0.116", "O -0.459 1.785 -2.779", "O -2.733 -0.101 -0.608", "H 1.616 -1.691 -1.586", "H 1.442 -0.088 -1.190", "H -0.893 -3.047 -0.344", "H -0.465 -3.442 1.237", "H 2.510 -2.416 1.623", "H 2.311 -0.783 2.080", "H -1.141 0.121 0.519", "H -0.635 -0.144 2.044", "H -1.226 2.790 0.171", "H 0.098 -0.954 -1.774", "H -0.409 2.012 -1.819", "H -0.746 0.843 -2.782", "H -2.197 -0.370 -1.406", "H -3.041 0.794 -0.808"], "saddle 9": ["N 0.913 -0.987 -0.996", "Si 0.470 -1.633 0.662", "N 0.034 -3.234 0.270", "N 1.754 -1.682 1.758", "N -0.612 -0.430 1.191", "Si 0.837 2.294 1.101", "F 1.821 1.593 -0.088", "F 1.601 1.329 2.208", "F 1.674 3.697 1.155", "F -0.260 2.719 2.311", "F -1.200 -0.708 -2.509", "O -0.368 2.416 -0.062", "O -0.463 1.839 -2.784", "O -2.986 0.035 -0.769", "H 1.603 -1.572 -1.478", "H 1.317 -0.042 -0.907", "H -0.536 -3.429 -0.551", "H -0.178 -3.894 1.017", "H 2.452 -2.420 1.748", "H 2.080 -0.830 2.207", "H -1.426 -0.192 0.619", "H -0.846 -0.394 2.181", "H -1.223 2.702 0.287", "H 0.061 -0.901 -1.642", "H -0.390 2.081 -1.835", "H -0.749 0.893 -2.758", "H -2.326 -0.247 -1.462", "H -3.055 0.996 -0.873"]}, "notes_on_the_results": {"doubts": ["Another path's highest level is nearly as low, and its barrier differs by over 10 kJ/mol. Which of the two is taken is uncertain."]}, "run_times": ["search by a learned potential (OrbMol-v2) plus a model of solvation (28 atoms): 897 s on 32 vCPUs (AMD EPYC).", "convergence of saddles, with the descents to their ends, by B3LYP-D4 in C-PCM water, in PySCF, 15 runs (28 atoms): 266 to 1,016 s each on 16 vCPUs (AMD EPYC, Intel Xeon).", "relaxation of the lowest candidates by B3LYP-D4 in C-PCM water, in PySCF, 11 runs (28 atoms): 45 to 618 s each on 16 vCPUs (AMD EPYC, Intel Xeon).", "vibrations by B3LYP-D4 in C-PCM water, in PySCF, 18 runs (28 atoms): 467 to 818 s each on 32 vCPUs (AMD EPYC, Intel Xeon).", "def2-TZVPD single points in PySCF, in four functionals in SMD water, and in ωB97M-V also in C-PCM and a vacuum, 23 runs (28 atoms): 550 to 870 s each on 8 vCPUs (AMD EPYC, Intel Xeon).", "search by a learned potential (OrbMol-v2) plus a model of solvation, 3 runs (12 to 16 atoms): 157 to 333 s each on 16 vCPUs (AMD EPYC, Intel Xeon).", "relaxation of the lowest candidates by B3LYP-D4 in C-PCM water, in PySCF (16 atoms): 146 s on 8 vCPUs (Intel Xeon).", "vibrations by B3LYP-D4 in C-PCM water, in PySCF (16 atoms): 237 s on 16 vCPUs (AMD EPYC).", "relaxation of the lowest candidates by B3LYP-D4 in C-PCM water, in PySCF, 4 runs (2 to 13 atoms): 12 to 105 s each on 4 vCPUs (AMD EPYC, Intel Xeon).", "vibrations by B3LYP-D4 in C-PCM water, in PySCF, 4 runs (2 to 13 atoms): 7 to 189 s each on 4 vCPUs (AMD EPYC).", "search by a learned potential (OrbMol-v2) plus a model of solvation, 2 runs (2 to 5 atoms): 11 to 22 s each on 4 vCPUs (AMD EPYC, Intel Xeon).", "def2-TZVPD single points in PySCF, in four functionals in SMD water, and in ωB97M-V also in C-PCM and a vacuum, 5 runs (2 to 16 atoms): 11 to 313 s each on 4 vCPUs (AMD EPYC, Intel Xeon)."]}